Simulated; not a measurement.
{"formula": "CuAlSnSe4", "space_group": "I-4", "property": "point defect", "of": {"defect": "Se vacancy"}, "method": {"name": "DD-RSH-CAM supercell at one k-point, with the atoms held where r²SCAN+rVV10 left them after a search in PBEsol, and corrected for its size", "program": "VASP 6.6.1, with our DFT code for the band gap and the permittivities, and pydefect 0.10.1 for the correction", "known_error": "Seven anion vacancies' levels were 0.2 eV from measured ones on average."}, "notes": ["Charges from +2 to 0 were calculated, in a supercell of 56 atoms whose images lie 11.1 Å apart. There, at one mean-value k-point, away from Γ, VASP relaxed six defect structures with PBEsol, and then, with r²SCAN+rVV10, the best at each charge that the defect held. A relaxation stops, often at its first step in the second functional, once it is predicted to gain under 4 meV more in the first or 8 meV in the second, and that gain is counted. One that runs out of steps may have up to 50 meV left. The size correction (after Kumagai and Oba) uses a static permittivity of 10.0 to 11.6 by axis.", "The remaining notes are on the crystal's structure and ground state.", "r²SCAN+rVV10 puts Cu's and Ag's filled d levels too high, so such a compound's gap is typically 0.6 to 1.1 eV too narrow, and can close."], "caution": "Some of these results are doubtful; see the notes after them.", "structure": {"cell": {"a": 5.561, "c": 11.12}, "sites": [["Cu", "2a", 0, 0, 0], ["Al", "2b", 0, 0, 0.5], ["Sn", "2c", 0, 0.5, 0.25], ["Se", "8g", 0.2257, 0.2719, 0.6244]], "relaxed_in": "r²SCAN+rVV10", "starting_structure": "a calculated one from the Materials Project"}, "values": {"host_band_gap_eV": 1.98, "stable_charges": null, "transition_levels": null}, "ground_state": {"method": "r²SCAN+rVV10", "program": "our DFT code", "energy_above_hull_meV_per_atom": 11, "magnetic_order": "none"}, "notes_on_the_results": {"notes": ["VASP then ran DD-RSH-CAM on one of the defect's structures and on the perfect cell, with the atoms held. Those are the states that were stable in r²SCAN or might become so, and the hybrid hasn't tested any other charge. The valence-band top is the perfect cell's highest level, moved by r²SCAN's step from its k-point to the true top, and the gap of 2.0 eV is DD-RSH-CAM's by our DFT code. These values leave out spin–orbit coupling, which narrows the ground state's gap by 0.04 eV. DD-RSH-CAM's share of exact exchange falls from 100% at short range to 12% at long range, which is the inverse of the crystal's electronic permittivity, and is half way between at 0.4 Å. In our tests DD-RSH-CAM gives Cu₂O its measured gap, but makes those of CuCl, CuBr and CuI 0.5 to 0.8 eV too wide.", "The study in r²SCAN has these doubts. A separate search, for the crystal's doping limits, found this defect lower, with a formation energy at the valence-band top of 4.77 eV at a charge of −2. So which charges are stable isn't settled, nor is any level or energy that this undercuts. The hybrid ran only on its structures, so a level beside a charge of −2 isn't settled here either.", "The defect seems to be neutral at every Fermi level, with no level found in the gap. No positive state was found to be stable in the gap. No negative state was found to be stable in the gap.", "Counting from the valence-band top, the study from r²SCAN+rVV10's energies, in HSE06's gap of 1.6 eV, has no level in the gap.", "At a charge of 0, its nearest Al (at first 2.40 Å away) moves about 0.15 Å inwards, its nearest Cu (at first 2.42 Å away) moves about 0.65 Å outwards, and its nearest Sn (at first 2.56 Å away) moves about 0.5 Å inwards.", "No run was made at a negative charge, since the search stops where PBEsol shows no level of the defect's own for more electrons, so such a state isn't ruled out."]}, "run_times": {"this_property": ["Our DFT code, r²SCAN DFPT permittivity and Born charges with their ground state (7 atoms, 128 k-points, 432-point k-mesh for the density and further k-points of its own for the field's response): 56 s on 16 vCPUs (AMD EPYC).", "Our DFT code, RPA@r²SCAN dielectric matrix at one q-point with its ground state (7 atoms, 4 k-points, 717 empty bands, 150 eV screening cutoff): 18 s on 16 vCPUs (Intel Xeon).", "Our DFT code, DD-RSH-CAM single point (7 atoms, 5×5×5 k-mesh): 1.7 min on 16 vCPUs (Intel Xeon).", "Our DFT code, DD-RSH-CAM's screened stand-in single point with band energies (7 atoms, 5×5×5 k-mesh, bands at 2 k-points): 1.9 min on 16 vCPUs (Intel Xeon).", "Our DFT code, r²SCAN single point, 2 runs (7 atoms): 9 s (4×4×4 k-mesh) and 14 s (245 k-points) on 4 vCPUs (AMD EPYC).", "Our DFT code, r²SCAN single point with band energies, 2 runs (7 atoms, 128 k-points): 9 s (bands at 3 k-points) and 23 s (bands at 126 k-points) on 4 vCPUs (AMD EPYC).", "Our DFT code, HSE06 single point with band energies (7 atoms, 5×5×5 k-mesh, bands at 2 k-points): 74 s on 16 vCPUs (Intel Xeon).", "Our DFT code, r²SCAN single point with band energies (7 atoms, 128 k-points, bands at 4 k-points): 13 s on 4 vCPUs (Intel Xeon).", "Our DFT code, r²SCAN DFPT Γ-point phonons, permittivity and Born charges with their ground state (7 atoms, 128 k-points, 432-point k-mesh for the density and further k-points of its own for the field's response): 2.2 min on 16 vCPUs (Intel Xeon).", "pydefect, finite-size charge corrections, 3 runs: 2 s each on 4 vCPUs (AMD EPYC), summing to 6 s.", "Its runs, timed or not, include those on the perfect crystal, and the semilocal search for the defect's structures."]}}